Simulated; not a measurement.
{"formula": "Pd2TiSb", "space_group": "P4/mmm", "property": "Bader charges", "method": {"name": "r²SCAN, with Bader's analysis of the density", "program": "our DFT code", "known_error": "In our tests on over 100 crystals, our DFT code's and VASP's mean charges of an element differed by 0.01 e in the median, and by about 0.3 e at most, in perchlorates, where our DFT code's match a calculation with all the electrons."}, "notes": ["A Bader charge is not an oxidation state: in a salt it's usually smaller, and in an alloy it also counts how the atoms share the space.", "Our own script averages the atoms' charges, and gives any maximum of the density on a bond between two like atoms of a non-metal or metalloid to those atoms.", "Electrons between the atoms, as in an electride, count as an atom's unless the density has a maximum there.", "The values leave out spin–orbit coupling."], "structure": {"cell": {"a": 4.023, "c": 4.115}, "sites": [["Pd", "2e", 0, 0.5, 0.5], ["Ti", "1a", 0, 0, 0], ["Sb", "1c", 0.5, 0.5, 0]], "relaxed_in": "r²SCAN", "starting_structure": "a calculated one from the Alexandria database"}, "values": {"mean_charges_e": {"Pd": -0.62, "Ti": 1.44, "Sb": -0.19}, "mean_basin_volumes_Å3": {"Pd": 17.9, "Ti": 10.4, "Sb": 20.4}}, "ground_state": {"method": "r²SCAN", "program": "our DFT code", "energy_above_hull_meV_per_atom": 129, "magnetic_order": "none"}, "run_times": {"this_property": ["Our DFT code, r²SCAN single point with Bader charges (4 atoms, 3,136 k-points): 11 s on 4 vCPUs (AMD EPYC)."]}}